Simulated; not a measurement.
{"formula": "Ge5Si11", "space_group": "P1", "property": "point defect", "of": {"defect": "Al on Ge's site", "site": ["Ge", "1a", 0.4946, 0.4347, 0.6924]}, "method": {"name": "DD-RSH-CAM supercell at one k-point, with the atoms held where r²SCAN left them after a search in PBEsol, and corrected for its size", "program": "VASP 6.6.1, with our DFT code for the band gap and the permittivities, and pydefect 0.10.1 for the correction", "known_error": "Four deep acceptors' levels were 0.4 to 1.2 eV deeper than measured."}, "notes": ["Only the nearest neighbours are listed, so longer bonds may be left out.", "A shallow level's depth isn't the hybrid's own, since the model takes its mass and permittivity from the study in r²SCAN."], "caution": "Some of these results are doubtful; see the notes after them.", "values": {"host_band_gap_eV": 1.0, "stable_charges": [0, -1], "transition_levels": [{"charges": "0/-1", "above_valence_band_eV": 0.03, "below_conduction_band_eV": 0.97, "kind": "shallow acceptor"}]}, "structure": {"cell": {"a": 6.746, "b": 10.303, "c": 10.304, "alpha": 81.78, "beta": 83.73, "gamma": 70.9}, "sites": [["Ge", "1a", 0, 0, 0], ["Ge", "1a", 0.0012, 0.2508, 0.2502], ["Ge", "1a", 0.0026, 0.8747, 0.3741], ["Ge", "1a", 0.3693, 0.6746, 0.7389], ["Ge", "1a", 0.3714, 0.4253, 0.4812], ["Ge", "1a", 0.3719, 0.0438, 0.6136], ["Ge", "1a", 0.4946, 0.4347, 0.6924], ["Ge", "1a", 0.5025, 0.1852, 0.4356], ["Ge", "1a", 0.8723, 0.7317, 0.5513], ["Ge", "1a", 0.8784, 0.3564, 0.674], ["Si", "1a", 0.0007, 0.6251, 0.1264], ["Si", "1a", 0.0001, 0.375, 0.8794], ["Si", "1a", 0.3711, 0.2931, 0.8656], ["Si", "1a", 0.3738, 0.547, 0.1103], ["Si", "1a", 0.3793, 0.17, 0.2312], ["Si", "1a", 0.3799, 0.7965, 0.3584], ["Si", "1a", 0.379, 0.9192, 0.9876], ["Si", "1a", 0.4967, 0.8105, 0.562], ["Si", "1a", 0.4994, 0.3132, 0.0637], ["Si", "1a", 0.4984, 0.0608, 0.8182], ["Si", "1a", 0.5018, 0.9369, 0.188], ["Si", "1a", 0.502, 0.5654, 0.3093], ["Si", "1a", 0.5016, 0.6868, 0.9424], ["Si", "1a", 0.8707, 0.2367, 0.0467], ["Si", "1a", 0.8692, 0.9836, 0.7971], ["Si", "1a", 0.8729, 0.8577, 0.1716], ["Si", "1a", 0.8732, 0.4874, 0.2966], ["Si", "1a", 0.874, 0.608, 0.9261], ["Si", "1a", 0.878, 0.1089, 0.4239], ["Si", "1a", 0.9922, 0.7503, 0.7564], ["Si", "1a", 0.9958, 0.4991, 0.4983], ["Si", "1a", 0.9956, 0.1209, 0.6269]], "relaxed_in": "r²SCAN", "starting_structure": "a calculated one from the Open Quantum Materials Database"}, "ground_state": {"method": "r²SCAN", "program": "our DFT code", "energy_above_hull_meV_per_atom": 7, "magnetic_order": "none"}, "notes_on_the_results": {"notes": ["Charges from +1 to −1 were calculated, in a supercell of 64 atoms whose images lie 10.3 Å apart. There, at one mean-value k-point, away from Γ, VASP relaxed eight defect structures with PBEsol, and then, with r²SCAN, the best at each charge that the defect held. A relaxation stops, often at its first step in the second functional, once it is predicted to gain under 4 meV more in the first or 8 meV in the second, and that gain is counted. One that runs out of steps may have up to 50 meV left. The size correction (after Kumagai and Oba) uses a static permittivity of 12.6 to 12.7 by axis. Of three sites it is on the one that is lowest at a charge of −1, by 0.12 and 0.15 eV in PBEsol. Its other charges were started only there, and on another site its levels may differ. Of the ten sites that Ge has, only three were calculated.", "VASP then ran DD-RSH-CAM on two of the defect's structures and on the perfect cell, with the atoms held. Those are the states that were stable in r²SCAN or might become so, and the hybrid hasn't tested any other charge. The valence-band top is the perfect cell's highest level, moved by r²SCAN's step from its k-point to the true top, and the gap of 1.0 eV is DD-RSH-CAM's by our DFT code. DD-RSH-CAM's share of exact exchange falls from 100% at short range to 8% at long range, which is the inverse of the crystal's electronic permittivity, and is half way between at 0.4 Å.", "As the Fermi level rises through the gap, the defect's charge goes from 0 to −1. (0/−1) is shallow: no deeper state of its hole was found, and a hydrogen-like model with a calculated band mass of 0.36 free-electron masses binds it by roughly 0.03 eV. No positive state was found to be stable in the gap.", "Counting from the valence-band top, the study from r²SCAN's energies, in HSE06's gap of 1.1 eV, has (0/−1) shallow, about 0.03 eV from the valence-band top by a hydrogen-like model.", "At a charge of −1, it has 1 Si at 2.42 Å and 3 Ge at 2.44 Å, where Ge had 1 Si at 2.39 Å and 3 Ge at 2.44 Å.", "In DD-RSH-CAM some of the charge is in a band at a charge of 0, so that state is left out.", "These further numbers aren't settled. A state at a charge of 0 isn't counted, since some of the charge is in a band. If it is counted, then by DD-RSH-CAM's own states, at 0 and −1, (0/−1) lies 0.17 eV above the valence-band top. The energy of so spread a hole depends on the cell. At its one k-point, the perfect crystal's highest filled level lies 0.20 eV below the valence-band top, and the hole gains up to 0.14 eV by exchange with itself.", "The remaining notes are on the crystal's structure and ground state.", "At its size, the gap in r²SCAN is typically 20 to 40% too narrow, by our tests, and can be under half the real one."]}, "run_times": {"this_property": ["Our DFT code, r²SCAN DFPT permittivity and Born charges with their ground state (32 atoms, 40 k-points, 105-point k-mesh for the density and further k-points of its own for the field's response): 18 min on 16 vCPUs (AMD EPYC).", "Our DFT code, RPA@r²SCAN dielectric matrix at one q-point with its ground state (32 atoms, 2 k-points, 2,788 empty bands, 100 eV screening cutoff): 4.7 min on 16 vCPUs (AMD EPYC).", "Our DFT code, DD-RSH-CAM single point (32 atoms, 16 k-points): 5.8 min on 32 vCPUs (AMD EPYC).", "Our DFT code, DD-RSH-CAM's screened stand-in single point with band energies (32 atoms, 16 k-points, bands at 7 k-points): 11 min on 32 vCPUs (AMD EPYC).", "Our DFT code, r²SCAN single point (32 atoms, 18 k-points): 14 s on 16 vCPUs (AMD EPYC).", "Our DFT code, HSE06 single point with band energies (32 atoms, 16 k-points, bands at 7 k-points): 7.6 min on 32 vCPUs (AMD EPYC).", "Our DFT code, r²SCAN single point with band energies (32 atoms, 32 k-points, bands at 4 k-points): 20 s on 16 vCPUs (AMD EPYC).", "Our DFT code, r²SCAN DFPT Γ-point phonons, permittivity and Born charges with their ground state (32 atoms, 40 k-points, 105-point k-mesh for the density and further k-points of its own for the field's response): 24 min on 16 vCPUs (AMD EPYC).", "pydefect, finite-size charge corrections, 8 runs: 3 s each on 4 vCPUs (AMD EPYC), summing to 24 s.", "Its runs, timed or not, include those on the perfect crystal, and the semilocal search for the defect's structures."]}}